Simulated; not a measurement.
{"formula": "Al16Si2B6O37", "space_group": "C2/m", "property": "effective masses", "method": {"name": "r²SCAN without spin–orbit coupling or phonons, as the bare bands' conductivity masses, averaged over each edge's carriers at 300 K", "program": "The DFT code and BoltzTraP2 26.3.1", "known_error": "We have no test on bands as narrow as its holes', whose masses depend strongly on the functional, and whose real carriers often hop as small polarons, while in our tests the electrons' masses of 12 semiconductors were 8% off HSE06's."}, "notes": ["A carrier's mass is the harmonic mean over directions.", "The distance to the next band is the least at one k-point, among the states within 0.1 eV of the edge.", "A density-of-states mass gives the effective density of states at 300 K, and can lie under the conductivity mass where a band isn't parabolic.", "Values are capped at 50 mₑ. A heavier mass is only rough, and the interpolation's noise can make it far too light.", "Coordinates of k are in the reciprocal axes of the conventional cell.", "The remaining notes are on the crystal's structure and ground state.", "The gap in r²SCAN is typically 20 to 30% too narrow, by our tests."], "values": {"electron_mass_mₑ": 0.57, "electron_masses_by_direction_mₑ": {"at 2° from a": 0.52, "along b": 0.53, "at 2° from the normal to the ab plane": 0.7}, "electron_density_of_states_mass_mₑ": 0.56, "effective_density_of_conduction_states_at_300_K_per_cm3": 1e+19, "conduction_bottom_at": "Γ", "distance_to_the_next_conduction_band_eV": 0.63, "hole_mass_mₑ": 12, "hole_masses_by_direction_mₑ": {"along b": 4.3, "along a": "over 50", "normal to the ab plane": "over 50"}, "hole_density_of_states_mass_mₑ": 8.7, "effective_density_of_valence_states_at_300_K_per_cm3": 6.4e+20, "valence_top_at": "zone-boundary point k = (1, 0, −0.5)", "distance_to_the_next_valence_band_eV": 0.26}, "structure": {"cell": {"a": 14.766, "b": 5.571, "c": 15.081, "beta": 92.12}, "sites": [["Al", "4e", 0.25, 0.25, 0], ["Al", "4f", 0.25, 0.25, 0.5], ["Al", "4i", 0.0709, 0, 0.5676], ["Al", "4i", 0.1773, 0, 0.8419], ["Al", "4i", 0.3103, 0, 0.6575], ["Al", "4i", 0.3683, 0, 0.8372], ["Al", "8j", 0.0038, 0.246, 0.7421], ["Si", "4i", 0.0746, 0, 0.0809], ["B", "4i", 0.1216, 0, 0.3821], ["B", "4i", 0.3647, 0, 0.1365], ["B", "4i", 0.3973, 0, 0.3982], ["O", "2a", 0, 0, 0], ["O", "4i", 0.0555, 0, 0.4504], ["O", "4i", 0.0703, 0, 0.298], ["O", "4i", 0.0753, 0, 0.7818], ["O", "4i", 0.1763, 0, 0.0422], ["O", "4i", 0.1975, 0, 0.5619], ["O", "4i", 0.2652, 0, 0.7667], ["O", "4i", 0.2958, 0, 0.9335], ["O", "4i", 0.3318, 0, 0.4593], ["O", "4i", 0.4236, 0, 0.2073], ["O", "4i", 0.4236, 0, 0.722], ["O", "8j", 0.0642, 0.239, 0.141], ["O", "8j", 0.0673, 0.2847, 0.6328], ["O", "8j", 0.1674, 0.2878, 0.8998], ["O", "8j", 0.1796, 0.2154, 0.3936]], "relaxed_in": "r²SCAN", "starting_structure": "a calculated one from the Open Quantum Materials Database"}, "ground_state": {"method": "r²SCAN", "program": "dft", "energy_above_hull_meV_per_atom": 0, "magnetic_order": "none"}, "notes_on_the_results": {"notes": ["Holes, whose edge lies at the zone-boundary point k = (1, 0, −0.5): 4.28 mₑ along b, 140 along a and 86000 normal to the ab plane, with a harmonic mean of 12.5. Their density-of-states mass, with all bands and valleys, is 8.67 mₑ. At the edge's own wavevector, the next band lies 0.42 eV lower. Among the states within 0.1 eV of the edge, that vertical distance falls to about 0.26 eV."]}, "run_times": {"this_property": ["r²SCAN single point with band energies, 5 runs (61 atoms, 16 k-points): from 18 s (bands at 28 k-points) to 2.2 min (bands at 320 k-points) on 16 vCPUs (AMD EPYC), summing to 5.3 min.", "BoltzTraP2, band interpolation and Boltzmann transport (61 atoms, 4 bands, 256 irreducible k-points): 4 s on 4 vCPUs (AMD EPYC).", "Together these used 85 vCPU-minutes."]}}